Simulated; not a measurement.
{"formula": "CdAlBiTe", "space_group": "R3m", "property": "vacancy", "of": {"defect": "Al vacancy", "charge": 0}, "method": {"name": "r²SCAN+rVV10 supercell, relaxed in a fixed cell", "program": "dft", "known_error": "In 25 pure metals the vacancy's energy was 0.3 eV from the measured one on average and up to 1.1 eV off, and five vacancies other than O's in compounds with a gap were 0.2 to 1.1 eV too low; no alloy or metallic compound was checked, and of magnetic compounds only two oxides, whose O vacancies were 0.3 and 0.9 eV too high."}, "notes": ["It is in a supercell of 64 atoms that repeats every 12.8 Å.", "This functional tends to spread holes that may really be localised, with a distortion and a deep level, and no starting structure was made to localise a single one.", "Only the neutral defect was calculated, though in a crystal with a gap a charged one may cost less.", "The values leave out spin–orbit coupling.", "The remaining notes are on the crystal's structure and ground state.", "Without spin–orbit coupling, the gap in r²SCAN+rVV10 of a compound of Pb, Bi or Po can be far wider than the real one, as it is in PbTe and Bi₂Te₃.", "With spin–orbit coupling a gap in r²SCAN+rVV10 is usually too narrow, so it needn't be nearer the real one than the gap without."], "caution": "Some of these results are doubtful; see the notes after them.", "values": {"formation_energy_with_its_atom_put_in_its_element_eV": 2.21, "the_same_with_no_atom_moved_eV": 2.63, "element_as": "fcc Al (space group Fm-3m)", "change_of_net_moment_muB": null}, "structure": {"cell": {"a": 4.523, "c": 22.387}, "sites": [["Cd", "3a", 0, 0, 0], ["Al", "3a", 0, 0, 0.4989], ["Bi", "3a", 0, 0, 0.1271], ["Te", "3a", 0, 0, 0.6175]], "relaxed_in": "r²SCAN+rVV10", "starting_structure": "a calculated one, made by putting other elements into a structure from the Materials Project or the Crystallography Open Database and relaxing it with the learned potential PET-OMat"}, "ground_state": {"method": "r²SCAN+rVV10", "program": "dft", "energy_above_hull_meV_per_atom": 12, "magnetic_order": "none"}, "notes_on_the_results": {"notes": ["The energy with no atom moved is rough, since it adds the gain by relaxing as found on the relaxation's coarser k-points.", "Relaxing moves the nearest atoms: 1 Te by 0.34 Å inwards; 3 Bi by 0.28 Å inwards.", "It has no moment in this cell, where both spins share an odd number of electrons equally, though a lone vacancy would have at least one unpaired. The crystal's gap in r²SCAN+rVV10 is 0.44 eV, and the vacancy leaves 3.0 holes in the valence band or near it. Electrons or holes crowd the band of so small a cell, and an estimate of that, 0.08 eV, has been taken off the energy.", "The final run's finer k-points raised the vacancy's energy by 0.20 eV, which is included. A learned potential (PET-OMat) gave DFT its first guess, and found no other low minimum by pushing the atoms around this vacancy. From the undistorted crystal, DFT reached the same energy.", "The crystal lies above a mixture that has elemental Al, so Al's chemical potential in it may be above the element's, which would raise the energy by as much."]}, "run_times": {"this_property": ["The learned potential PET-OMat, relaxations of a supercell with a vacancy (63 atoms, 1 defect position): 32 s on 16 vCPUs (Intel Xeon).", "r²SCAN+rVV10 relaxation in a fixed cell, 3 runs (4 k-points): from 42 s (63 atoms, 6 steps) to 52 s (64 atoms, 5 steps) on 16 vCPUs, summing to 2.4 min.", "r²SCAN+rVV10 single point, 6 runs (63 atoms): from 14 s (4 k-points) to 50 s (4 k-points, spin-polarised) on 16 vCPUs, summing to 3.3 min.", "r²SCAN+rVV10 single point, 2 runs (4 atoms): 3 s (64 k-points) and 13 s (432 k-points) on 4 vCPUs.", "Together these used 1.7 vCPU-hours.", "Its runs, timed or not, include those on the perfect crystal, but not any shared ones behind its element's energy."]}}